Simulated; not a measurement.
{"property": "adsorption energy", "adsorbate": "SiH2(NEt2)2", "adsorbate_name": "bis(diethylamino)silane", "adsorbate_formula": "C8H22N2Si", "surface": "a free monolayer of h-BN", "series": ["Adsorption of the disubstituted silanes, SiH2X2, on a free monolayer of h-BN, changing the group X", "Adsorption of SiH2(NEt2)2 on layered materials, changing the material"], "definition": "The energy of the slab with one adsorbate, less those of the relaxed clean slab and the free adsorbate, so that a negative one means binding. It has no zero-point, thermal or spin–orbit term.", "method": "Plane-wave PAW DFT, with a dipole correction and Gaussian smearing of 0.01 eV, extrapolated to none. r²SCAN+rVV10 relaxed the slabs at a cutoff of 570 eV with the Γ point. rev-vdW-DF2, RPBE-D3, HSE06-D3 and ωB97M-V are self-consistent single points on those structures, at 510 eV (570 for ωB97M-V). D3 is the dftd3 library's, with zero damping for RPBE and Becke–Johnson damping for HSE06. The free adsorbate is in a box, at Γ, relaxed from a conformer that the learned potential OrbMol chose. The DFT code's cutoffs are the middle of a smooth edge, and its single points have its search for lower electronic states. The slab's runs have no spin, and that with the adsorbate was tested for a magnetic state.", "slab": "The sheet has the bulk crystal's lattice, and one atom is held so that it can't drift. Its cell has 25 B and 25 N, and one adsorbate on one side, which is 0.74 per nm².", "search": "The learned potential PET-MAD with D3 and another learned potential proposed poses from 240 starts and 48 further moves. DFT took a few steps in 10 trials, and went on to relax 4. The search was for the whole molecule, and didn't look for its reactions, whose products may lie much lower. Starts were put in contact, so a barrier may lie between the gas and a structure here.", "known_errors": "Against 9 measured energies of hydrocarbons, N₂ and CO on graphite or graphene, r²SCAN+rVV10 passed our check. It missed them by 0.01 eV on average (3% of their mean), and changes between like cases by 0.02 eV (7%). The other methods' errors in the energies were 6% in rev-vdW-DF2 and 6% in RPBE-D3. None of those adsorbates had Si, so this case counts as unchecked. In 76 adsorptions of molecules on silicon and, less often, its oxide and nitride, mostly weak ones, the mean differences from our values corrected to CCSD(T) were 8% (0.05 eV) for r²SCAN+rVV10, 10% for rev-vdW-DF2, 12% for ωB97M-V, 15% for RPBE-D3 and 17% for HSE06-D3. In 70 random cases, two searches that were at least as thorough as this one differed by over 0.05 eV in five (by up to 1.2 eV, or about 50%), and in a sixth only one of them found a minimum with the molecule whole. So a lower structure is missed in a few per cent or more. In 25 cases, 1.3 to 2 times the area moved the energy by 0.02 eV on average (1%), and 0.19 at most. In 27 cases on nine crystalline faces, a slab half as thick again moved it by 0.01 eV on average (1%) and 0.08 at most, but on rutile TiO₂(110) the thickness moved it by up to 0.3 eV (12%).", "adsorption_energy_eV": {"r²SCAN+rVV10": -0.62, "rev-vdW-DF2": -0.6, "RPBE-D3": -0.62, "HSE06-D3": -0.68, "ωB97M-V": -0.75}, "agreement": "The 5 functionals agree on the sign. They span 0.15 eV, or 24% of r²SCAN+rVV10's value.", "log10_of_the_desorption_rate_per_s": {"about": "Only an estimate, which takes the binding energy for the barrier. Its prefactor of 1e16 per second is assumed, and could be off by two or three powers of ten. Each 0.1 eV of error in the energy is about another, and r²SCAN+rVV10 mostly binds too strongly, so the true rate is probably higher, and may lie outside the range. A reaction may come first.", "150 °C": {"r²SCAN+rVV10": 9, "range_over_the_functionals": [7, 9]}, "300 °C": {"r²SCAN+rVV10": 11, "range_over_the_functionals": [9, 11]}}, "in_r²SCAN+rVV10": {"geometry": {"about": "A bond here is a distance within 0.4 Å of the sum of two covalent radii, or 0.3 Å with H.", "binding": "No atom of it is within bonding distance of the surface, and it has no ordinary hydrogen bond.", "pair_that_comes_nearest_to_a_bond_ang": {"adsorbate H to surface B": 2.57}, "height_of_its_lowest_C_over_the_outermost_B_and_N_ang": 3.39, "largest_move_in_the_slab_but_for_H_ang": {"N": 0.09}, "shortest_distance_to_its_periodic_images_ang": 4.18}, "parts_of_the_energy_eV": {"straining_the_slab": 0.01, "straining_the_adsorbate": 0.07, "between_its_periodic_images_without_the_slab": -0.01, "joining_the_two_in_those_shapes": -0.69}, "rVV10's_term_within_the_whole_eV": -0.48, "bader_charges_e": {"net_on_the_adsorbate's_atoms": -0.01}, "dipole_of_the_free_adsorbate_debye": 1.08, "shift_of_the_vacuum_level_on_adsorption_eV": 0.26, "structure": {"about": "In Å, from the slab's nearest atom, with z along the outward normal.", "cell_ang": [[12.503, 0.0, 0.0], [-6.251, 10.828, 0.0], [0.0, 0.0, 24.0]], "adsorbate": ["Si 0.94 0.98 5.25", "H 1.56 0.62 6.55", "H -0.34 1.74 5.33", "C 4.29 1.58 3.50", "C 3.49 1.99 4.73", "N 2.05 2.07 4.52", "C 1.62 2.95 3.43", "C 2.04 4.40 3.61", "H 3.90 0.65 3.07", "H 4.25 2.35 2.72", "H 5.34 1.42 3.75", "H 3.66 1.26 5.53", "H 3.88 2.94 5.10", "H 2.00 2.58 2.47", "H 0.53 2.89 3.37", "H 3.12 4.52 3.55", "H 1.70 4.79 4.57", "H 1.60 5.02 2.82", "C 2.04 -2.21 3.47", "C 1.31 -1.72 4.72", "N 0.52 -0.52 4.52", "C -0.47 -0.57 3.45", "C -1.51 -1.67 3.63", "H 2.65 -1.42 3.03", "H 1.33 -2.55 2.71", "H 2.69 -3.05 3.71", "H 0.68 -2.53 5.10", "H 2.04 -1.51 5.51", "H -0.97 0.40 3.41", "H 0.02 -0.70 2.48", "H -1.07 -2.67 3.56", "H -2.00 -1.59 4.60", "H -2.27 -1.60 2.85"], "nearest_atoms_of_the_slab": ["B 0.00 0.00 0.00", "B 1.25 2.17 0.00", "B 1.25 -2.17 0.02", "B 3.75 2.16 0.02", "N 2.50 1.44 0.00", "N 1.25 -0.72 -0.01", "N 1.25 3.61 0.00", "N -1.25 -0.72 0.01", "N 5.00 1.44 0.02", "N 2.50 -2.89 0.03", "N 0.00 -2.89 0.04", "B 2.50 4.33 0.03", "N 3.75 3.61 0.04", "N 2.50 5.78 0.04", "B -1.25 -2.17 0.03", "N -2.50 -2.89 0.04", "B 1.25 6.50 0.05", "B -3.75 -2.17 0.05", "B -2.50 0.00 0.04", "N 0.00 1.44 0.01", "N 3.75 -0.72 0.03", "B 3.75 -2.17 0.04", "N -3.75 -0.72 0.06", "B 0.00 4.33 0.04", "N 0.00 5.78 0.06", "B 5.00 0.00 0.04", "B 6.25 2.16 0.06", "B 2.50 0.00 0.01"]}}, "orbital_levels_from_the_vacuum_eV": {"about": "A thin slab's edges differ from a thick crystal's, and may be those of either face. An empty level within 1.2 eV of the vacuum is left out.", "r²SCAN+rVV10": {"clean_slab_over_the_whole_zone": {"highest_filled": -6.03}, "free_adsorbate": {"highest_filled": -4.99}, "clean_slab_on_the_mesh": {"highest_filled": -6.44}, "with_the_adsorbate_on_the_mesh": {"highest_filled": -5.04, "shares_of_those_on_the_adsorbate": [0.99]}}, "HSE06": {"clean_slab_over_the_whole_zone": {"highest_filled": -6.57}, "free_adsorbate": {"highest_filled": -5.65}, "clean_slab_on_the_mesh": {"highest_filled": -7.0}, "with_the_adsorbate_on_the_mesh": {"highest_filled": -5.69, "shares_of_those_on_the_adsorbate": [0.99]}}}, "runs_below": "They are those on the slab with its adsorbate, and any that ran out of memory. The references' had like inputs, and are left out with their warnings. The first steps were stopped after six on purpose, which the DFT code can call a failure.", "run_times": ["relaxations with a learned potential, and not DFT (83 atoms): 52 s on one shared H100.", "search for poses with the learned potential PET-MAD-S 1.6.0 and D3 (83 atoms): 1,340 s on 16 vCPUs (AMD EPYC).", "r²SCAN+rVV10 first steps from several poses in the DFT code, 3 runs (83 atoms): 219 to 732 s each on 8 vCPUs (Intel Xeon).", "r²SCAN+rVV10 relaxation, 2 runs (83 atoms): 69 to 252 s each on 8 vCPUs (Intel Xeon).", "r²SCAN+rVV10 single point, 2 runs (83 atoms): 100 to 149 s each on 8 vCPUs (AMD EPYC, Intel Xeon).", "rev-vdW-DF2 and RPBE single points (83 atoms): 23 s on 8 vCPUs (AMD EPYC).", "HSE06 single point (83 atoms): 371 s on 8 vCPUs (Intel Xeon).", "ωB97M-V single point (83 atoms): 983 s on 8 vCPUs (Intel Xeon)."]}